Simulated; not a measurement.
{"formula": "Rb2U3SnS8", "space_group": "R3m", "property": "orbital make-up of the electronic states", "method": {"name": "r²SCAN+rVV10, with Löwdin's projections of the states", "program": "our DFT code", "known_error": "In our tests on 61 crystals, our DFT code and VASP agreed within 0.05 eV on a centre and 1 point on a share nine times in ten, but another choice of orbitals often changes a share by 10 to 60% of itself, and typically moves a centre by 0.1 eV, or by 0.3 for an early metal's d and 0.7 for a metal's p."}, "notes": ["Our DFT code projects the states on free atoms' orbitals, made orthogonal by Löwdin's method, and our own script averages over energy, so counts and shares are approximate.", "A shell's centre is the mean energy of the middle 80% of its filled states, over all its element's atoms, and its marks are the means around their 10% and 90% points. Its count includes its share of the bonds, so a formally empty shell has one too.", "Energies are from the valence-band top, and states are counted down to −12 eV, or −17 for Rb 4p, U 6d, Sn 5s, Sn 5p and S 3p. A shell may have gaps between its marks, so its centre is a mean and needn't be a level. Weight in a distant band can pull a mark far out, and the centre too.", "In reality the 5f states of U are much changed by spin–orbit coupling and by correlation, which are left out, so their figures are only a rough guide.", "The shares of the highest filled and the lowest empty state are means over any states that are degenerate with them. Those within 0.3 eV can differ, since a flatter band nearby can outweigh that state.", "The rest of the states lies in shells that aren't named, such as most elements' outer s, or in no orbital, as between the atoms. Most metals' empty p shells aren't projected on, so their neighbours' counts and shares take in part of that weight.", "The d shell of U is wide enough to take in part of the neighbours' states, so its weight in the filled states can be too high.", "These states are calculated without spin–orbit coupling, which would split Rb 4p and Sn 5p.", "The remaining notes are on the crystal's structure and ground state.", "A partly filled 5f shell has several states in r²SCAN, and a calculation can end in one that is up to 0.1 eV per atom above the lowest, with another gap and another ranking of the magnetic orders.", "The ground state's moments on uranium are the spins alone, without the orbital moments that spin–orbit coupling brings. The real moments on uranium, and their order, may be quite different, or they may vanish.", "r²SCAN puts the filled 5f levels of uranium too high and the empty ones too low, so the real gap may be much wider than r²SCAN's.", "The ground state's two gaps alone don't show whether spin–orbit coupling has inverted the bands.", "r²SCAN+rVV10 can choose the wrong magnetic order, or give one to a crystal that really has none."], "caution": "The crystal's structure or ground state is in some doubt; see the notes after the results.", "values": {"filled_shells": {"Rb 4p": {"electrons_per_atom": 6.0, "centre_eV": -11.26, "lower_mark_eV": -11.8, "upper_mark_eV": -11.0}, "U 6d": {"electrons_per_atom": 2.3, "centre_eV": null, "lower_mark_eV": null, "upper_mark_eV": -2.3}, "U 5f": {"electrons_per_atom": 2.9, "centre_eV": -0.97, "lower_mark_eV": -2.7, "upper_mark_eV": -0.1}, "Sn 5s": {"electrons_per_atom": 1.8, "centre_eV": -6.13, "lower_mark_eV": -10.1, "upper_mark_eV": -1.4}, "Sn 5p": {"electrons_per_atom": 1.7, "centre_eV": null, "lower_mark_eV": null, "upper_mark_eV": -1.4}, "S 3p": {"electrons_per_atom": 4.6, "centre_eV": -2.92, "lower_mark_eV": -4.2, "upper_mark_eV": -1.8}}, "shares_within_0.3_eV_of_the_valence_band_top_percent": {"U 5f": 86, "U 6d": 6, "S 3p": 5, "Sn 5p": 1, "the rest": 2}, "shares_within_0.3_eV_of_the_conduction_band_bottom_percent": {"U 5f": 78, "U 6d": 10, "S 3p": 7, "Sn 5p": 2, "the rest": 3}, "shares_of_the_highest_filled_state_percent": {"U 5f": 71, "U 6d": 15, "S 3p": 9, "Sn 5p": 2, "the rest": 2}, "shares_of_the_lowest_empty_state_percent": {"U 5f": 88, "U 6d": 7, "S 3p": 3, "the rest": 2}, "other_spins_edge_below_the_valence_band_top_eV": 1.24, "other_spins_edge_above_the_conduction_band_bottom_eV": 0.67, "top_and_bottom_have_opposite_spins": false}, "structure": {"cell": {"a": 8.094, "c": 23.879}, "sites": [["Rb", "3a", 0, 0, 0], ["Rb", "3a", 0, 0, 0.3605], ["U", "9b", 0.1645, 0.8355, 0.1959], ["Sn", "3a", 0, 0, 0.7542], ["S", "3a", 0, 0, 0.1349], ["S", "3a", 0, 0, 0.5855], ["S", "9b", 0.1637, 0.8363, 0.4662], ["S", "9b", 0.181, 0.819, 0.9212]], "relaxed_in": "r²SCAN+rVV10", "starting_structure": "a calculated one from the Alexandria database"}, "ground_state": {"method": "r²SCAN+rVV10", "program": "our DFT code", "energy_above_hull_meV_per_atom": 83, "magnetic_order": "ferromagnetic", "kind_of_order_is_decided_in_this_method": false}, "notes_on_the_results": {"notes": ["Part of U 6d lies far down, among the s bands, which pull its lower mark down to −12.8 eV, and can pull its centre too, which comes out at −4.86 eV, so neither is given as a value.", "Part of Sn 5p lies far down, among the s bands, which pull its lower mark down to −11.7 eV, and can pull its centre too, which comes out at −4.09 eV, so neither is given as a value.", "The highest energy at which Rb 4p holds most of the states is −10.93 eV, and the next band begins 3.55 eV above that.", "The remaining notes are on the crystal's structure and ground state.", "The magnetic order is undecided, since the lowest states are too close to rank with confidence."]}, "run_times": {"this_property": ["Our DFT code, r²SCAN+rVV10 single point with density of states (14 atoms, 5×5×5 k-mesh, 9×9×9 k-mesh for the density of states, spin-polarised): 3.9 min on 16 vCPUs (Intel Xeon)."]}}